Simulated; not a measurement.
{"formula": "Cs3KTh2S6", "space_group": "C2/m", "property": "Bader charges", "method": {"name": "r²SCAN+rVV10, with Bader's analysis of the density", "program": "our DFT code", "known_error": "In our tests on over 100 crystals, our DFT code's and VASP's mean charges of an element differed by 0.01 e in the median, and by about 0.3 e at most, in perchlorates, where our DFT code's match a calculation with all the electrons."}, "notes": ["A Bader charge is not an oxidation state: in a salt it's usually smaller, and in an alloy it also counts how the atoms share the space.", "Our own script averages the atoms' charges, and gives any maximum of the density on a bond between two like atoms of a non-metal or metalloid to those atoms.", "The values leave out spin–orbit coupling.", "The remaining notes are on the crystal's structure and ground state.", "The gap in r²SCAN+rVV10 is typically 20 to 30% too narrow, by our tests."], "structure": {"cell": {"a": 20.28, "b": 4.277, "c": 9.487, "beta": 108.57}, "sites": [["Cs", "2a", 0, 0, 0], ["Cs", "4i", 0.348, 0, 0.6728], ["K", "2c", 0, 0, 0.5], ["Th", "4i", 0.3334, 0, 0.1724], ["S", "4i", 0.1731, 0, 0.64], ["S", "4i", 0.1821, 0, 0.041], ["S", "4i", 0.4695, 0, 0.2465]], "relaxed_in": "r²SCAN+rVV10", "starting_structure": "a calculated one from the Alexandria database"}, "values": {"mean_charges_e": {"Cs": 0.79, "K": 0.8, "Th": 2.36, "S": -1.32}, "mean_basin_volumes_Å3": {"Cs": 38.1, "K": 21.0, "Th": 21.7, "S": 35.2}}, "ground_state": {"method": "r²SCAN+rVV10", "program": "our DFT code", "energy_above_hull_meV_per_atom": 14, "magnetic_order": "none"}, "run_times": {"this_property": ["Our DFT code, r²SCAN+rVV10 single point with Bader charges (12 atoms, 108 k-points): 14 s on 16 vCPUs (Intel Xeon)."]}}